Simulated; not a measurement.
{"fragment": "Ru(C6H6)(chd)", "formula": "RuC12H14", "abbreviations": {"chd": "1,3-cyclohexadiene, C6H8", "C6H6": "benzene, C6H6"}, "face": "Ru(10-15)", "about": "Part of a network of reactions for the thermal atomic layer deposition of Ru on itself. The slab was cut from the crystal at rev-vdW-DF2's lattice (a = 2.711, c = 4.276 Å), and is 7.2 Å thick, with its lowest 50% of atoms held. It has narrow (0001) terraces, between steps of both close-packed sorts. In rev-vdW-DF2's tests of this slab with Cl, CO and an adatom, a finer k-mesh than the energies' moved an energy of adsorption by up to 0.01 eV (0.6%), a wider cell (where the site was the same) by 0.01 eV (0.6%), and more held layers by 0.13 eV (7.0%), where the percentages are of those energies' mean size.", "method": "Plane-wave PAW DFT. rev-vdW-DF2 made the structures and vibrations, from starts that learned potentials proposed, and r²SCAN+rVV10, optB88-vdW and RPBE are single points on those structures. optB88-vdW is close kin to rev-vdW-DF2, so their agreement shows little, and RPBE has no dispersion, so it binds large fragments too weakly. A star marks what is adsorbed. Each fragment is alone in its cell on a clean face, where a film that grows is crowded and rough. Energies are electronic, with no zero-point energy unless they say so. The slab is Ru100, with its lowest 50 atoms held, in a cell of 1.69 nm² by 25 Å, with a dipole correction. Its k-mesh is 2×2 shifted for structures and 2×2 shifted for energies, which are extrapolated from a Gaussian smearing of 0.2 eV. Each energy had a search for lower electronic states. rev-vdW-DF2's also tested for a magnet, and the other methods have spin only where it found one. Free molecules and solids were relaxed in rev-vdW-DF2 too, in cells and meshes of their own, and each method has one cutoff for them and the slab. Atoms count as bonded within 1.22 times the sum of their covalent radii plus 0.1 Å, and hollows of different stacking aren't told apart. Wavenumbers are with the slab held still, so by the reduced mass the stretch of a bond to one of its atoms is too low, by up to about half where that atom is much the lighter.", "search": "The learned potential PET-MAD relaxed 112 starts, which were made by bringing the free molecule down onto the face, so a form that lies behind a barrier isn't among them. It then tried 96 changes to the lowest. Another learned potential relaxed 144 more starts. DFT relaxed 4 of the proposed structures.", "known_errors": ["Against 9 binding energies of H, O and small molecules on Ru, Rh and Ir, derived from measurements, the mean absolute error was 0.33 eV (29% of the mean size) in rev-vdW-DF2, 0.49 (43%) in r²SCAN+rVV10, 0.33 (29%) in optB88-vdW and 0.29 (25%) in RPBE. In rev-vdW-DF2, all of them were too strong. RPBE's error is mostly that of NH₃ and two alkanes, which it binds too weakly or not at all. In rev-vdW-DF2, 7 differences between them of over 0.2 eV (0.61 on average) were 25% off, and 100% had the right sign. So rev-vdW-DF2 missed our pass mark (0.2 eV and 25%, with differences under 50% off and 85% right in sign). Trends between faces are barely tested. No measured case had a halogen, a precursor or a large ligand, or was on Mo or a compound.", "In all 26 whole reactions that were checked against tabulated enthalpies (of metal halides, carbonyls and RuO₄), all four methods put the way from the gaseous precursor to the film too far uphill, by a mean 1.6 to 1.9 eV a molecule (47% to 57% of the mean size). Their spread doesn't show this error, and how it's shared among the steps is unknown.", "A random 75 early fragments were searched again, about three times as hard and from another seed. In rev-vdW-DF2 that found a state over 0.1 eV lower (3% of a mean formation energy) in 6 of them, by at most 0.8 eV. The larger ones among them had had about 50 to 65 starts on PET-MAD, where later ones have 112."], "first_starts_that_became_something_else_on_PET-MAD": {"Ru(cyclo[CCHCHCHCHCH])(chd)* + H*": 2, "RuH(cyclo[CCHCH2CH2CHCH])(C6H6)*": 1}, "adsorption_energy_eV": {"reaction": "Ru(C6H6)(chd)(g) → Ru(C6H6)(chd)*", "rev-vdW-DF2": -4.08, "r²SCAN+rVV10": -4.68, "optB88-vdW": -3.79, "RPBE": -1.02, "range": "3.66 eV, 108% of their mean size (0.89 eV without RPBE)", "signs": "agree"}, "formation_energy_eV": {"reaction": "Ru(solid) + 12 CH4(g) → Ru(C6H6)(chd)* + 17 H2(g)", "rev-vdW-DF2": 9.69, "r²SCAN+rVV10": 10.74, "optB88-vdW": 9.94, "RPBE": 14.31, "range": "4.62 eV, 41% of their mean size (1.05 eV without RPBE)", "signs": "agree"}, "desorption": {"about": "Whole, by detailed balance with an ideal gas, assuming that every collision sticks with no barrier, on 15 sites a nm². It may react sooner. The adsorbate's atoms vibrate harmonically on a rigid slab, with imaginary modes and those under 50 cm⁻¹ raised to that, which understates the entropy of what is loosely bound.", "°C": [200, 300, 400], "rev-vdW-DF2_zero_point_change_on_adsorbing_eV": -0.19, "free_energy_of_adsorption_at_10_Pa_eV": {"rev-vdW-DF2": [-2.78, -2.48, -2.18], "r²SCAN+rVV10": [-3.38, -3.08, -2.79], "optB88-vdW": [-2.49, -2.19, -1.9], "RPBE": [0.28, 0.58, 0.87]}, "log10_rate_constant_per_s": {"rev-vdW-DF2": [-25.9, -18.1, -12.7], "r²SCAN+rVV10": [-32.3, -23.5, -17.3], "optB88-vdW": [-22.8, -15.6, -10.6], "RPBE": [6.6, 8.7, 10.1], "range": [38.9, 32.2, 27.4], "range_without_RPBE": [9.5, 7.9, 6.7]}}, "in_rev-vdW-DF2": {"bonded": "Ru to 5 Ru; C to 2 Ru (×2); H to 1 Ru; C to 1 Ru (×4)", "bonds_to_the_slab_Å": {"Ru1–Ru(s)": [2.65, 2.69, 2.73, 2.77, 2.79], "C16–Ru(s)": [2.26, 2.33], "H17–Ru(s)": [1.92], "C18–Ru(s)": [2.21], "C20–Ru(s)": [2.25], "C22–Ru(s)": [2.15], "C24–Ru(s)": [2.39, 2.48], "C26–Ru(s)": [2.26]}, "own_bonds_Å": {"Ru1–C2": 2.2, "Ru1–C4": 2.2, "C2–C4": 1.43, "Ru1–C6": 2.25, "C4–C6": 1.42, "C6–C8": 1.51, "C8–C11": 1.54, "Ru1–C14": 2.28, "C2–C14": 1.42, "C11–C14": 1.52, "C16–H17": 1.16, "C16–C18": 1.45, "C18–C20": 1.47, "C20–C22": 1.44, "C22–C24": 1.43, "Ru1–C26": 2.4, "C16–C26": 1.49, "C24–C26": 1.46, "Ru1–H27": 1.93}, "bader_charge_e": -0.6, "bader_charges_e": {"Ru1": 0.29, "C2": -0.12, "C4": -0.1, "C6": -0.11, "C8": 0.05, "C11": 0.05, "C14": -0.11, "C16": -0.18, "C18": -0.13, "C20": -0.15, "C22": -0.11, "C24": -0.13, "C26": -0.17}, "work_function_eV": {"clean": 4.87, "with_it": 3.99}, "d_band_centre_of_the_bonded_atoms_when_clean_eV": -1.45, "largest_move_of_a_slab_atom_Å": 0.17, "wavenumbers_cm-1": "64 73 78 112 130 133 135 153 165 219 251 267 280 288 315 336 410 414 452 521 528 536 539 558 569 732 774 780 781 808 812 826 832 834 847 875 892 892 914 932 967 988 998 1002 1030 1070 1086 1092 1096 1117 1159 1172 1220 1222 1241 1248 1288 1298 1309 1312 1375 1379 1393 1408 1415 1445 1454 2322 2542 2650 2842 2851 2905 2919 2944 2963 2968 2997 3031 3042 3074", "poses_and_their_eV_above_it_on_the_structures_mesh": [["Ru to 5 Ru; C to 2 Ru (×2); H to 1 Ru; C to 1 Ru (×4)", 0.0], ["Ru to 5 Ru; C to 1 Ru (×7); H to 1 Ru", 0.26]], "structure_Å": "Ru1 0.00 0.00 0.83; C2 1.34 -1.13 2.16; H3 2.31 -1.54 1.82; C4 0.13 -1.87 1.98; H5 0.13 -2.85 1.49; C6 -1.05 -1.20 2.41; H7 -2.00 -1.67 2.13; C8 -1.07 -0.42 3.71; H9 -1.23 -1.14 4.54; H10 -1.94 0.25 3.72; C11 0.24 0.36 3.91; H12 0.75 0.04 4.84; H13 0.04 1.44 4.05; C14 1.20 0.16 2.76; H15 2.09 0.79 2.76; C16 -2.10 2.65 0.69; H17 -2.91 1.92 1.05; C18 -2.56 4.03 0.79; H19 -3.64 4.16 1.06; C20 -1.66 5.06 1.35; H21 -2.15 5.99 1.70; C22 -0.44 4.64 1.99; H23 0.08 5.32 2.66; C24 0.04 3.30 1.85; H25 0.88 3.01 2.48; C26 -0.76 2.25 1.22; H27 -0.90 1.34 1.89; Ru(s) -0.78 1.24 -1.52; Ru(s) 0.52 -1.15 -1.50; Ru(s) -2.10 -0.99 -0.71; Ru(s) 1.10 2.33 -0.06; Ru(s) 2.50 -0.03 -0.15; Ru(s) -2.09 3.65 -1.34; Ru(s) -3.42 1.36 -0.71; Ru(s) 0.05 4.85 -0.10"}, "doubts": ["Some of these results are doubtful; see the notes after them."], "notes_on_the_results": {"doubts": ["It has a ring that lies on the slab, and holds its Ru by only one carbon, so it's well on the way to splitting.", "In DFT 2 of its 4 starts didn't stay whole, and the lowest of those became Ru(chd)* + C6H6*, so this minimum may be a high and short-lived one, whose energy is no guide to how strongly the face binds it."]}, "run_times": ["a search for a fragment's poses with the learned potential PET-MAD (127 atoms): 1,795 s on 16 vCPUs (AMD EPYC).", "relaxations with a learned potential, and not DFT (127 atoms): 49 s on one shared H100.", "rev-vdW-DF2 relaxation of a slab, 5 runs (100 to 127 atoms): 60 to 1,793 s each on 16 vCPUs (AMD EPYC, Intel Xeon).", "rev-vdW-DF2 single point on a slab, with a search for lower electronic states, 3 runs (100 to 127 atoms): 44 to 1,436 s each on 16 vCPUs (AMD EPYC, Intel Xeon).", "r²SCAN+rVV10 single point on a slab, with a search for lower electronic states, 2 runs (100 to 127 atoms): 226 to 814 s each on 16 vCPUs (AMD EPYC, Intel Xeon).", "optB88-vdW single point on a slab, with a search for lower electronic states, 2 runs (100 to 127 atoms): 54 to 145 s each on 16 vCPUs (AMD EPYC, Intel Xeon).", "RPBE single point on a slab, with a search for lower electronic states, 2 runs (100 to 127 atoms): 59 to 155 s each on 16 vCPUs (Intel Xeon).", "rev-vdW-DF2 force constants of an adsorbate by finite differences in the DFT code, 5 runs (127 atoms): 1,002 to 2,805 s each on 16 vCPUs (AMD EPYC, Intel Xeon)."]}